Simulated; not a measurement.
{"material": "I4₁/amd Sn(100) on P6/mmm ThIr₅(11-21)", "family": "joints between two conductors", "design": {"substrate": "ThIr5", "film": "Sn", "fit": 1}, "method": "One abrupt interface between two stoichiometric slabs in vacuum, at 0 K, with the film strained to the substrate. Indices are on the axes of each space group's standard setting. Each crystal was relaxed beforehand in r²SCAN+rVV10 in VASP. The learned potential PET-MAD ranked its faces and endings, and with D3 chose the arrangement, and but for magnetic metals and some other magnets set the film's thinning and inner displacements and each slab's far face, which DFT holds as they are. r²SCAN+rVV10 in our DFT code (PAW, 480 eV, dipole correction) relaxed up to 6 Å on each side of the interface, and the same atoms of each slab alone, for up to three pairs of endings. The values are those of the pair with the highest work of separation less the cost of its two cuts, which is the potential's less what the bare slabs gain in DFT.", "check_against_measurements": {"summary": "The works were compared with published values for 30 pairs. The 6 pairs of solid elements, whose values rest on estimated surface energies, were 0.27 J/m² off (root mean square), but the 24 of a metal on a carbide, nitride or boride, mostly measured as liquid drops and then raised by 28% (the median by which the solid metals' calculated surface energies exceed their liquids' measured surface tensions), were 1.3 J/m² too high on average, and their differences hardly beat predicting none (1.15 against 1.26 J/m²). The work functions of 41 faces, nearly all of elements, were 0.31 eV off, and 0.11 eV too low on average. Works between other compounds, and the distance, are unchecked. About a fifth of the library was added after this comparison: most of its magnets, ordered alloys and semimetals, every crystal of over 24 atoms, and those with Pr, Nd or a noble gas.", "properties": {"work of separation": {"bar": "missed, with an error in a change of 1.18 J/m², against a bar of 0.45 and 1.44 for predicting no change", "least_change_taken_as_resolved": "1.45 J/m²"}, "contact potential": {"bar": "missed, with an error in a change of 0.41 eV, against a bar of 0.30 and 0.82 for predicting no change", "least_change_taken_as_resolved": "0.45 eV"}}}, "warnings": ["Nothing tests how far the two crystals would react in time, or whether this interface could be grown. Other faces, endings or oxygen contents can give very different values."], "substrate": {"formula": "ThIr5", "space_group": "P6/mmm", "lattice_lengths_A": [5.281, 5.281, 4.333], "face": "(11-21)", "cells_in_the_ending": 1, "outer_planes_before_relaxing": "ThIr₄, Ir at 1.1 Å, ThIr₄ at 2.3 Å", "on_the_relaxed_bare_face": "each element's outermost atom lies at a depth of 0.0 Å for Ir and 0.3 Å for Th", "bare_work_function_eV": 4.55}, "film": {"formula": "Sn", "space_group": "I4_1/amd", "lattice_lengths_A": [5.836, 5.836, 3.185], "face": "(100)", "cells_in_the_ending": 1, "outer_planes_before_relaxing": "Sn₂, Sn₂ at 2.9 Å", "note": "The lattice lengths are the unstrained crystal's, and the bare levels the strained film's.", "bare_work_function_eV": 4.11}, "fit": "5 cells of Sn(100) on 2 of ThIr₅(11-21), with [011] along [1-213], in 92.8 Å² and 112 atoms; the film is strained by +3.1% and −3.1% in the plane and +0.0% along its normal", "values": {"work_of_separation_J_per_m2": 3.07, "shortest_distance_across_A": 2.58, "contact_potential_eV": -0.44}, "standard_errors": {}, "definitions": {"work_of_separation_J_per_m2": "The energy to part the interface into two relaxed slabs, with the film still strained.", "shortest_distance_across_A": "The shortest distance between an atom of the substrate and one of the film.", "contact_potential_eV": "The film's work function less the substrate's, on the bare faces that join."}, "search": ["the learned potential PET-MAD, with D3's dispersion, relaxed 32 placings of 2 pairs of endings, and has a work of separation of 3.26 J/m² for this one", "ThIr₅ ends, before relaxing and in one cell of its face, in ThIr₄, Ir at 1.1 Å, ThIr₄ at 2.3 Å", "Sn ends, before relaxing and in one cell of its face, in Sn₂, Sn₂ at 2.9 Å"], "other_endings": ["in the same DFT with ThIr₅ ending in Ir, ThIr₄ at 1.1 Å, Ir at 2.3 Å, which ranks 0.29 J/m² behind: contact potential −0.78 eV and work of separation 2.84 J/m², with a bare work function of 4.89 eV for ThIr₅ and Sn–Ir nearest across (its joined cell's furthest atom, of Sn, moved 1.06 Å)"], "bonding": "shortest distance across 2.58 Å (Sn–Ir, the film's atom first); contacts within 1.17 times their covalent radii and 0.7 Å of both atoms' shortest: Sn–Ir 29.1 per nm² at 2.58–3.19 Å, Sn–Th 4.3 per nm² at 3.27–3.33 Å", "structure": {"cell_A": [[6.831, 0.0, 0.0], [-1.414, 13.589, 0.0], [0.0, 0.0, 35.84]], "symbols": "Ir Th Ir Ir Ir Ir Ir Th Ir Ir Ir Ir Ir Th Ir Ir Ir Ir Ir Th Ir Ir Ir Ir Ir Th Ir Ir Ir Ir Ir Th Ir Ir Ir Ir Ir Th Ir Ir Ir Ir Ir Th Ir Ir Ir Ir Ir Th Ir Ir Ir Ir Ir Th Ir Ir Ir Ir Ir Th Ir Ir Ir Ir Ir Th Ir Ir Ir Ir Sn Sn Sn Sn Sn Sn Sn Sn Sn Sn Sn Sn Sn Sn Sn Sn Sn Sn Sn Sn Sn Sn Sn Sn Sn Sn Sn Sn Sn Sn Sn Sn Sn Sn Sn Sn Sn Sn Sn Sn", "substrate_atoms": 72, "positions_from_the_learned_potential_A": [[3.17, 3.31, 6.51], [5.37, 1.32, 7.25], [2.78, 5.74, 7.22], [0.7, 3.43, 7.22], [5.18, 4.46, 7.21], [2.22, 1.19, 7.21], [0.23, 5.95, 8.0], [2.66, 3.75, 9.62], [0.63, 1.58, 9.21], [4.61, 6.0, 9.21], [2.87, 0.22, 9.53], [6.2, 3.91, 9.53], [5.1, 1.56, 10.38], [-0.0, 6.16, 11.67], [4.79, 3.89, 11.67], [2.75, 1.63, 11.67], [0.35, 2.76, 11.67], [3.42, 6.16, 11.67], [2.39, 4.0, 12.8], [4.83, 1.9, 13.78], [2.02, 6.28, 14.08], [0.05, 4.17, 13.95], [4.41, 5.1, 14.02], [1.45, 1.86, 13.96], [-0.49, 6.59, 14.98], [2.05, 4.07, 16.19], [-0.09, 2.03, 16.09], [3.87, 6.35, 16.29], [2.31, 0.84, 16.28], [5.68, 4.38, 16.31], [4.33, 2.29, 17.19], [5.43, 13.43, 17.93], [4.3, 4.74, 18.56], [2.08, 1.98, 18.66], [6.5, 3.09, 18.56], [2.33, 13.5, 18.34], [2.46, 10.1, 6.51], [4.66, 8.11, 7.25], [2.07, 12.54, 7.22], [-0.01, 10.22, 7.22], [4.47, 11.26, 7.21], [1.52, 7.98, 7.21], [-0.48, 12.75, 8.0], [1.95, 10.55, 9.62], [-0.08, 8.37, 9.21], [3.91, 12.79, 9.21], [2.17, 7.02, 9.53], [5.49, 10.71, 9.53], [4.4, 8.35, 10.38], [-0.71, 12.95, 11.67], [4.08, 10.69, 11.67], [2.04, 8.42, 11.67], [-0.35, 9.55, 11.67], [2.71, 12.95, 11.67], [1.69, 10.79, 12.8], [4.07, 8.48, 13.86], [1.39, 13.18, 13.95], [-0.73, 10.79, 13.97], [3.74, 11.96, 13.87], [0.83, 8.61, 13.92], [-1.05, 13.22, 14.87], [1.51, 11.03, 16.15], [-0.74, 9.05, 15.97], [3.3, 13.49, 15.96], [1.61, 7.81, 16.29], [4.52, 11.15, 16.22], [3.77, 8.87, 17.31], [-0.63, 6.92, 17.97], [3.47, 11.09, 18.73], [1.52, 9.16, 18.71], [-0.85, 10.33, 18.22], [2.43, 6.66, 18.49], [0.38, 1.88, 29.33], [4.47, 12.13, 29.32], [4.02, 12.79, 26.44], [0.84, 1.24, 26.44], [0.19, 2.03, 23.57], [4.64, 12.14, 23.55], [3.82, 12.83, 20.75], [0.63, 1.38, 20.76], [5.56, 4.6, 29.33], [4.24, 1.26, 29.32], [3.78, 1.92, 26.44], [6.02, 3.95, 26.44], [5.37, 4.69, 23.59], [4.03, 1.44, 23.29], [4.32, 2.06, 20.04], [5.93, 4.58, 20.74], [3.91, 7.31, 29.33], [2.59, 3.98, 29.32], [2.14, 4.64, 26.44], [4.37, 6.67, 26.44], [3.89, 7.38, 23.57], [2.42, 4.01, 22.88], [1.89, 4.37, 19.76], [4.07, 6.86, 20.59], [2.26, 10.03, 29.33], [0.94, 6.69, 29.32], [0.49, 7.35, 26.44], [2.72, 9.39, 26.44], [2.1, 10.43, 23.74], [1.01, 6.57, 23.65], [1.01, 7.21, 20.78], [2.8, 9.75, 21.0], [0.61, 12.75, 29.33], [-0.71, 9.41, 29.32], [5.67, 10.07, 26.44], [1.07, 12.11, 26.44], [0.66, 12.78, 22.64], [-0.71, 9.42, 23.51], [5.74, 9.33, 20.59], [0.84, 11.78, 19.71]], "relaxed_positions_A": [[3.17, 3.31, 6.51], [5.37, 1.32, 7.25], [2.78, 5.74, 7.22], [0.7, 3.43, 7.22], [5.18, 4.46, 7.21], [2.22, 1.19, 7.21], [0.23, 5.95, 8.0], [2.66, 3.75, 9.62], [0.63, 1.58, 9.21], [4.61, 6.0, 9.21], [2.87, 0.22, 9.53], [6.2, 3.91, 9.53], [5.1, 1.56, 10.38], [0.0, 6.16, 11.67], [4.79, 3.89, 11.67], [2.75, 1.63, 11.67], [0.35, 2.76, 11.67], [3.42, 6.16, 11.67], [2.39, 4.0, 12.8], [4.85, 1.88, 13.77], [2.07, 6.25, 14.14], [0.09, 4.14, 13.98], [4.46, 5.13, 13.98], [1.43, 1.8, 13.94], [-0.43, 6.51, 15.09], [2.07, 4.03, 16.24], [-0.08, 1.92, 16.11], [3.88, 6.29, 16.31], [2.38, 0.88, 16.28], [5.6, 4.26, 16.25], [4.4, 2.19, 17.31], [5.54, 13.35, 18.0], [4.37, 4.71, 18.58], [2.12, 1.93, 18.74], [6.59, 3.13, 18.51], [2.27, 13.39, 18.35], [2.46, 10.1, 6.51], [4.66, 8.11, 7.25], [2.07, 12.54, 7.22], [-0.01, 10.22, 7.22], [4.47, 11.26, 7.21], [1.52, 7.98, 7.21], [-0.48, 12.75, 8.0], [1.95, 10.55, 9.62], [-0.08, 8.37, 9.21], [3.91, 12.79, 9.21], [2.17, 7.02, 9.53], [5.49, 10.71, 9.53], [4.4, 8.35, 10.38], [-0.71, 12.95, 11.67], [4.08, 10.69, 11.67], [2.04, 8.42, 11.67], [-0.35, 9.55, 11.67], [2.71, 12.95, 11.67], [1.69, 10.79, 12.8], [4.06, 8.52, 13.84], [1.48, 13.15, 14.04], [-0.68, 10.73, 14.05], [3.81, 11.97, 13.88], [0.8, 8.55, 13.93], [-0.98, 13.17, 14.92], [1.55, 10.98, 16.19], [-0.74, 8.99, 15.99], [3.38, 13.52, 15.98], [1.65, 7.78, 16.31], [4.6, 11.11, 16.24], [3.81, 8.82, 17.31], [-0.53, 6.81, 18.03], [3.52, 11.04, 18.74], [1.53, 9.1, 18.79], [-0.87, 10.2, 18.29], [2.57, 6.68, 18.58], [0.44, 1.76, 29.41], [4.54, 12.01, 29.4], [4.08, 12.67, 26.52], [0.9, 1.12, 26.52], [0.24, 1.91, 23.65], [4.68, 12.05, 23.62], [3.85, 12.75, 20.8], [0.67, 1.31, 20.84], [5.62, 4.48, 29.41], [4.3, 1.14, 29.4], [3.85, 1.8, 26.52], [6.08, 3.84, 26.52], [5.41, 4.58, 23.68], [4.07, 1.34, 23.42], [4.38, 1.93, 20.06], [5.97, 4.43, 20.8], [3.97, 7.2, 29.41], [2.65, 3.86, 29.4], [2.2, 4.52, 26.52], [4.43, 6.55, 26.52], [3.9, 7.29, 23.64], [2.42, 3.91, 22.95], [1.99, 4.33, 19.83], [4.19, 6.77, 20.71], [2.32, 9.91, 29.41], [1.0, 6.58, 29.4], [0.55, 7.24, 26.52], [2.79, 9.27, 26.52], [2.2, 10.25, 23.79], [0.99, 6.47, 23.69], [1.1, 7.2, 20.86], [2.88, 9.72, 21.02], [0.68, 12.63, 29.41], [-0.65, 9.29, 29.4], [5.73, 9.95, 26.52], [1.14, 11.99, 26.52], [0.73, 12.66, 22.79], [-0.65, 9.27, 23.6], [5.81, 9.26, 20.69], [0.86, 11.67, 19.8]], "largest_force_eV_per_A": 0.06}, "run_times": ["structure search with the learned potential PET-MAD and D3 (112 atoms): 176 s on 16 vCPUs (Intel Xeon).", "r²SCAN+rVV10 relaxation of a slab in our DFT code, 5 runs (40 to 112 atoms): 186 to 1,509 s each on 16 vCPUs (AMD EPYC).", "r²SCAN+rVV10 single point of a slab in our DFT code, 2 runs (112 atoms): 184 to 466 s each on 60 vCPUs (AMD EPYC, Intel Xeon).", "r²SCAN+rVV10 single point of a slab in our DFT code, 3 runs (40 to 72 atoms): 77 to 291 s each on 16 vCPUs (AMD EPYC, Intel Xeon)."]}